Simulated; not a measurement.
{"formula": "Sr2YMnO5", "space_group": "Cmc2_1", "property": "magnetic ground state among collinear orders", "method": {"name": "r²SCAN+U (U = 1.7 eV on Mn)", "program": "dft", "known_error": "On oxides and halides with a U in our tests, it told rightly whether a magnet has a net moment or is an antiferromagnet in 158 of 184, missed measured ordered moments by 0.3 μB on average, and gave an order to 10 of 11 that really have none. Its competing phases and elements may have used any of our builds. Put on one zero, their energies agreed within 0.13 meV per atom in nine of ten, but about one magnetic run in fifty ended in another state."}, "notes": ["The moments are spins alone, and a site's is that within a sphere whose radius is about 0.4 of its atom's shortest bond.", "In our tests on oxides, the gap in r²SCAN with a U missed measured ones by 0.5 eV on average, and was about as often too wide as too narrow."], "caution": "Some of these results are doubtful; see the notes after them.", "values": {"magnetic_order": "antiferromagnetic", "kind_of_order_is_decided_in_this_method": true, "net_moment_μB_per_formula_unit": 0.0, "site_moments_μB": {"Mn": [3.26, -3.26]}, "list_of_orders": [{"order": "the ground state's order (spins opposed in all of the Mn–Mn pairs at 3.46 Å, all at 5.67 Å and half at 6.87 Å)", "energy_meV_per_magnetic_atom": -23}, {"order": "spins opposed in all of the Mn–Mn pairs at 3.46 Å, half at 5.67 Å and half at 6.87 Å", "energy_meV_per_magnetic_atom": -22}, {"order": "spins opposed in all of the Mn–Mn pairs at 3.46 Å, none at 5.67 Å and half at 6.87 Å", "energy_meV_per_magnetic_atom": -22}, {"order": "parallel spins", "energy_meV_per_magnetic_atom": 0}]}, "structure": {"cell": {"a": 3.452, "b": 13.289, "c": 11.279}, "sites": [["Sr", "4a", 0, 0.0896, 0], ["Sr", "4a", 0, 0.149, 0.3767], ["Y", "4a", 0, 0.2107, 0.657], ["Mn", "4a", 0, 0.4782, 0.2365], ["O", "4a", 0, 0.0456, 0.6462], ["O", "4a", 0, 0.2726, 0.0252], ["O", "4a", 0, 0.3322, 0.2823], ["O", "4a", 0, 0.3789, 0.6951], ["O", "4a", 0, 0.4858, 0.9006]], "relaxed_in": "r²SCAN+U (U = 1.7 eV on Mn)", "starting_structure": "a calculated one from the Alexandria database"}, "ground_state": {"method": "r²SCAN+U", "program": "dft", "energy_above_hull_meV_per_atom": 92}, "notes_on_the_results": {"notes": ["By their coarse meshes of k-points, the list's energies can be several meV off.", "Spins are opposed in all of the Mn–Mn pairs at 3.45 Å. The spins form alternating (112) layers, 2.9 Å apart.", "This is the lowest state found from nine collinear starts. The list's distances and energies, per Mn, are from rougher runs with fewer k-points, on the structure relaxed from parallel spins. With the two compared states relaxed and with the full k-points, this state lies 24 meV per Mn below parallel spins. The list leaves out further states, from +0.6 up.", "The electrons with a U may settle in several states, and this is the lowest that a search found in this cell."]}}